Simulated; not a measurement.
{"formula": "YSeF", "space_group": "P2_1/m", "property": "point defect", "of": {"defect": "Y vacancy", "site": ["Y", "2e", 0.5443, 0.25, 0.3726]}, "method": {"name": "r²SCAN supercell at one k-point, searched from several starting structures in PBEsol, corrected for its size, and set against HSE06's band edges", "program": "VASP 6.6.1, with our DFT code for the band edges and the permittivity, and pydefect 0.10.1 for the correction"}, "notes": ["The remaining notes are on the crystal's structure and ground state.", "The gap in r²SCAN is typically 20 to 30% too narrow, by our tests."], "caution": "Some of these results are doubtful; see the notes after them.", "values": {"stable_charges": null, "transition_levels": null, "formation_energy_with_fermi_level_at_valence_band_top_eV": null, "formation_energy_with_fermi_level_in_mid_gap_eV": null}, "structure": {"cell": {"a": 9.982, "b": 4.086, "c": 13.033, "beta": 104.73}, "sites": [["Y", "2e", 0.0389, 0.25, 0.3799], ["Y", "2e", 0.377, 0.25, 0.8864], ["Y", "2e", 0.5443, 0.25, 0.3726], ["Y", "2e", 0.8831, 0.25, 0.8609], ["Se", "2e", 0.1602, 0.25, 0.9885], ["Se", "2e", 0.3289, 0.25, 0.4819], ["Se", "2e", 0.5868, 0.25, 0.7708], ["Se", "2e", 0.7579, 0.25, 0.2642], ["F", "2e", 0.0859, 0.25, 0.2062], ["F", "2e", 0.5503, 0.25, 0.0444], ["F", "2e", 0.9128, 0.25, 0.6935], ["F", "2e", 1.0189, 0.25, 0.5501]], "relaxed_in": "r²SCAN", "starting_structure": "a calculated one from the Materials Project"}, "ground_state": {"method": "r²SCAN", "program": "our DFT code", "energy_above_hull_meV_per_atom": 12, "magnetic_order": "none"}, "notes_on_the_results": {"notes": ["Charges from +3 to −3 were calculated, in a supercell of 72 atoms whose images lie 10.0 Å apart. There, at one mean-value k-point, away from Γ, VASP relaxed 61 defect structures with PBEsol, and then, with r²SCAN, the best at each charge that the defect held. A relaxation stops, often at its first step in the second functional, once it is predicted to gain under 4 meV more in the first or 8 meV in the second, and that gain is counted. One that runs out of steps may have up to 50 meV left. The size correction (after Kumagai and Oba) uses a static permittivity of 12.8 to 13.7 by axis. Of three sites it is on the one that is lowest at a charge of −3, by 0.01 and 0.25 eV in PBEsol. Its other charges were started only there, and on another site its levels may differ. Of the four sites that Y has, only three were calculated.", "The band edges are HSE06's, by our DFT code, 3.1 eV apart. Aligned by the mean electrostatic potential, HSE06's valence-band top lies 0.29 eV below r²SCAN's, and its conduction-band bottom 0.19 eV above r²SCAN's, whose gap is 2.58 eV with the supercell's settings. Unless it is said below, a deep level stays put while those edges move, so its depth changes by that edge's shift.", "The defect's levels aren't settled, since at a charge of +3 the whole cell rearranged. Started from the same rearrangement, the perfect supercell gains nothing that matters in PBEsol, so the rearrangement is the defect's own, and reaches too far for this cell.", "The study goes on without counting those runs of the defect, so none of the numbers below is settled. That leaves no calculated state at a charge of +3, though one there may be stable. It may lie far lower, so any formation energy below may be far too high, and any charge beyond those that were calculated is a guess. As the Fermi level rises through the gap, the defect's charge goes from +2 to +1, then −2, then −3. (+2/+1) lies 0.39 eV above the valence-band top and 2.67 eV below the conduction-band bottom. (+1/−2) isn't settled: at a charge of −1, a further hole may well be held like the one before it, but this method can't show by how much. The charge of +1 may not be stable at all, since the state at a charge of −1 may lie lower. (−2/−3) lies 1.28 eV above the valence-band top and 1.77 eV below the conduction-band bottom: its hole traps itself on a single Se (one with 3 Y neighbours). That comes from the closed shell's own orbital, counted from the band edge, which avoids the self-interaction that spreads such a carrier. This level moves with that edge, so HSE06's shift is no part of its depth.", "At a charge of −3, its 6 nearest Se (at first 2.85 Å away) move about 0.1 Å outwards. At a charge of +1, one Se atom nearby moves 2.5 Å, into the empty site, and then has 4 Se at 2.66 to 2.72 Å. At a charge of +2, with one unpaired electron and 87% of the atoms' spin on two Se, one Se atom nearby moves 2.9 Å, into the empty site, and then has 5 Se at 2.65 to 2.90 Å. At a charge of −2 the defect has the trapped hole. 64% of its orbital is on one Se, with 6% on another Se nearby. The first Se's 3 bonds to Y, of 2.77 Å, lengthen by 0.13 Å.", "Formation energy, not settled: 1.56 eV with the Fermi level in mid-gap (1.77 eV at the valence-band top and −3.02 eV at the conduction-band bottom), under the conditions of growth that favour the defect most, with a chemical potential, counted from the element at 0 K, of −5.50 eV for Y, in equilibrium with elemental Se and solid Y₂Se₃ from the Materials Project. Under the conditions that favour it least, it costs 3.76 eV more. Where the energy is below zero, the defect would form until it had moved the Fermi level. These energies put the crystal 12 meV per atom above its competing phases of other formulas, which is within the functional's error, so it is taken as level with them, which narrows the chemical potentials' range or fixes them.", "At a charge of −2 the defect can capture an electron from the conduction-band bottom, which frees 1.77 eV. Its luminescence isn't settled, since its levels aren't, so these numbers are only for information. The atoms then move, by 3.6 amu^½ Å in mass-weighted distance, and give 0.53 eV to phonons, so the emission peaks at 1.24 eV. Of that relaxation, 0.17 eV is the correction for the cell's size, mostly for the ions' polarisation beyond it. The motion and its forces are only those within the cell. By the forces that set off that motion, the phonons' mean energy is 25 meV, and so the Huang–Rhys factor is 21. That makes the band 0.27 eV wide at half its height in the cold, and 0.40 eV at 300 K. The two states' parabolas cross 0.73 eV up, which is the classical barrier to capture without light. Any error in HSE06's gap passes into these energies.", "At a charge of +3 at least one starting structure didn't settle, or rearranged the whole cell, and is left out. At a charge of −1 or above, the vacancy's holes can bond the anions around it in many ways. So further starting structures brought those anions together, or moved one towards the empty site. The most promising new structures, if any, were also relaxed in r²SCAN, and count where it finds them clearly lower. A still lower one isn't ruled out.", "These further numbers aren't settled. A state at a charge of −1 isn't counted, since this method can't put a further, loosely held hole on the same footing as the trapped first one. A state at a charge of +3 isn't counted, since the whole cell rearranged. If they are counted, then by r²SCAN's own states, at +3, +2, +1, 0, −1, −2 and −3, without the trapped one, the metastable (−1/−2) lies 0.71 eV above the valence-band top, (+1/−2) lies 0.98 eV above the valence-band top and the uncounted state at a charge of +3 misses being stable by 0.40 eV.", "At a charge of +1 and +2 it has in effect become Se on Y's site beside a vacancy of Se. No barrier to that change was calculated, so a plain vacancy may persist, with other levels. Only the nearest neighbours are listed, so longer bonds may be left out."], "on_the_method": {"known_error": "This sort of defect wasn't checked systematically, but donors' levels deeper than 0.1 eV were 0.4 eV from measured ones on average, and anion vacancies' 0.6 eV; formation energies were 0.5 eV off for Schottky and Frenkel pairs, nearly all in halides, and a like calculation of neutral oxygen vacancies was 0.8 eV off."}}, "run_times": {"this_property": ["Our DFT code, r²SCAN single point (24 atoms, 18 k-points): 19 s on 4 vCPUs (AMD EPYC).", "Our DFT code, HSE06 single point with band energies (24 atoms, 18 k-points, bands at 2 k-points): 4.5 min on 16 vCPUs (AMD EPYC).", "Our DFT code, r²SCAN single point with band energies (24 atoms, 36 k-points, bands at 4 k-points): 11 s on 16 vCPUs (AMD EPYC).", "Our DFT code, r²SCAN DFPT Γ-point phonons, permittivity and Born charges with their ground state (24 atoms, 36 k-points, further k-points of its own for the field's response): 3.0 min on 16 vCPUs (AMD EPYC).", "pydefect, finite-size charge corrections, 77 runs: 2 to 9 s each on 4 vCPUs, summing to 3.3 min.", "Its runs, timed or not, include those on the perfect crystal, and any on an element, but not those behind its hull of competing phases."]}}